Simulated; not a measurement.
{"formula": "V3NiRu2", "space_group": "Cmmm", "property": "magnetic ground state among collinear orders", "method": {"name": "r²SCAN", "program": "dft", "known_error": "On metals of V to Ni other than oxides and halides in our tests, it told rightly whether a magnet has a net moment or is an antiferromagnet in 82 of 96, made strong magnets' net moments 14% too large on average, and gave moments to 13 of 22 that have no magnetic order. Its competing phases and elements may have used any of our builds. Put on one zero, their energies agreed within 0.13 meV per atom in nine of ten, but about one magnetic run in fifty ended in another state."}, "notes": ["The moments are spins alone, and a site's is that within a sphere whose radius is about 0.4 of its atom's shortest bond.", "A label such as V1 counts that element's sites, in the structure's order.", "Plain r²SCAN's moments in the antiferromagnetic metals that we tested were about right where the measured ones are large, but 1 to 2 μB too high where those are about 2 μB or less. Plain r²SCAN also gives moments, small or large, to many metals that have no magnetic order."], "caution": "Some of these results are doubtful; see the notes after them.", "values": {"magnetic_order": "antiferromagnetic", "kind_of_order_is_decided_in_this_method": true, "net_moment_μB_per_formula_unit": 0.0, "site_moments_μB": {"V1": [0.17, -0.17], "V2": [0.93, -0.93], "Ni": [0.43, -0.43], "Ru1": [0.16, -0.16]}, "list_of_orders": [{"order": "the ground state's order (spins opposed in none of the Ni–V2 pairs at 2.67 Å, none of the V2–V2 pairs at 2.80 Å, all at 3.21 Å and none of the Ni–Ni pairs at 3.60 Å)", "energy_meV_per_magnetic_atom": -5.2}, {"order": "spins opposed in none of the Ni–V2 pairs at 2.67 Å, none of the V2–V2 pairs at 2.80 Å, all at 3.21 Å and all of the Ni–Ni pairs at 3.60 Å", "energy_meV_per_magnetic_atom": -2.8}, {"order": "parallel spins", "energy_meV_per_magnetic_atom": 0}]}, "structure": {"cell": {"a": 4.186, "b": 12.789, "c": 5.823}, "sites": [["V", "4k", 0, 0, 0.2598], ["V", "8n", 0, 0.324, 0.2271], ["Ni", "4i", 0, 0.1428, 0], ["Ru", "2b", 0.5, 0, 0], ["Ru", "2c", 0.5, 0, 0.5], ["Ru", "4j", 0, 0.1672, 0.5]], "relaxed_in": "r²SCAN", "starting_structure": "a calculated one from the Alexandria database"}, "ground_state": {"method": "r²SCAN", "program": "dft", "energy_above_hull_meV_per_atom": 79}, "notes_on_the_results": {"notes": ["By their coarse meshes of k-points, the list's energies can be several meV off.", "Spins are parallel out to 2.82 Å, and opposed in all of the V2–V2 pairs at 3.18 Å and in none at 3.87 Å. That leaves out the V atoms with smaller moments. The spins form (001) layers 2.6 to 3.2 Å apart, two up and two down.", "This is the lowest state found from 61 collinear starts. The list's distances and energies, per magnetic atom, are from rougher runs with fewer k-points, on the structure relaxed from parallel spins. With the two compared states relaxed and with the full k-points, this state lies 6.3 meV per magnetic atom below parallel spins. The list leaves out further states, from +6.3 up. The atoms that count as magnetic here are 2/3 of the V."]}}